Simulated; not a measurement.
{"formula": "Cs2Sn2ICl5", "space_group": "Amm2", "property": "spin–orbit splittings at the band edges", "method": {"name": "r²SCAN with spin–orbit coupling", "program": "dft", "known_error": "In our tests on 11 semiconductors with no atom heavier than tellurium, r²SCAN's split-off energies were typically 5% under the measured ones (in Carrier and Wei, arXiv:cond-mat/0403409), while its gaps are usually too narrow, and its spin splittings have had only one test against measurement (Sakano et al., arXiv:1205.3005)."}, "notes": ["The bands, and so the gap, were made self-consistent with spin–orbit coupling, with no atom moved.", "Coordinates of k are in the reciprocal axes of the conventional cell.", "The remaining notes are on the crystal's structure and ground state.", "The gap of a halide in r²SCAN+rVV10 is typically 25 to 35% too narrow, by our tests.", "With spin–orbit coupling a gap in r²SCAN+rVV10 is usually too narrow, so it needn't be nearer the real one than the gap without."], "caution": "The crystal's structure or ground state is in some doubt; see the notes after the results.", "values": {"r²SCAN_gap_without_the_coupling_eV": 1.24, "r²SCAN_gap_with_the_coupling_eV": 1.06, "valence_top_at": "near k = (0.5, 0.02, 0)", "conduction_bottom_at": "near k = (0.46, 0, 0)", "valence_spin_splitting_meV": 22, "valence_spin_splitting_coefficient_α_eV_Å": 0.99, "conduction_spin_splitting_meV": 85, "conduction_spin_splitting_coefficient_α_eV_Å": 1.7}, "structure": {"cell": {"a": 5.549, "b": 11.735, "c": 11.133}, "sites": [["Cs", "2a", 0, 0, 0], ["Cs", "2a", 0, 0, 0.4667], ["Sn", "4e", 0.5, 0.2343, 0.2276], ["I", "2b", 0.5, 0, 0.7562], ["Cl", "2b", 0.5, 0, 0.1979], ["Cl", "4d", 0, 0.2215, 0.2301], ["Cl", "4e", 0.5, 0.2054, 0.4564]], "relaxed_in": "r²SCAN+rVV10", "starting_structure": "a calculated one, made by putting other elements into a structure from the Materials Project or the Crystallography Open Database and relaxing it with the learned potential PET-OMat"}, "ground_state": {"method": "r²SCAN+rVV10", "program": "dft", "energy_above_hull_meV_per_atom": 31, "magnetic_order": "none"}, "notes_on_the_results": {"notes": ["Without the coupling, the conduction edge at the zone-boundary point k = (0.5, 0, 0) has three levels within 540 meV. With it, the second pair of levels there lies 408 meV higher than the first, and the third 735 meV higher. The closest fit to one threefold level has a split-off energy of 438 meV. That doesn't count as a value, since levels so far apart may be unrelated, and fit by chance.", "Without the coupling, the valence edge isn't a threefold level that lies clear of the other bands, so it gets no split-off energy.", "Spins at the valence edge: the band's two branches lie 22 meV apart. The edge lies 0.011 Å⁻¹ from the zone-boundary point k = (0.5, 0, 0), where time reversal makes them meet, and 6.6 meV higher than the band there. Near that point they part by 2αk, with a linear coefficient α of 0.99 eV Å along [0 1 0], 0.59 along [1 0 0], and next to nothing at right angles to both. The spins circle round the point at right angles to k, in Rashba's pattern. Their component along any one axis makes up at most 74% of their squared length, with each direction of k weighted by its splitting squared. Rashba's pattern makes up 94% of the spins' squared length, with the same weights.", "Spins at the conduction edge: the band's two branches lie 85 meV apart. The edge lies 0.047 Å⁻¹ from the zone-boundary point k = (0.5, 0, 0), where time reversal makes them meet, and 26 meV lower than the band there. Near that point they part by 2αk, with a linear coefficient α of 1.74 eV Å along [0 1 0], 1.07 along [1 0 0], and next to nothing at right angles to both. The edge's offset is partly in a direction with less splitting, and parts the levels only as 0.029 Å⁻¹ would at the largest α. The spins turn the opposite way to k as k goes round the point, in Dresselhaus's pattern. Their component along any one axis makes up at most 85% of their squared length, with each direction of k weighted by its splitting squared. But the spin–orbit field that splits the branches keeps less to one axis than the spins do, since they follow it more fully along some axes than along others. The field's share, which is the largest α² over the sum of α² along α's three principal axes, is 73%, and counts as the overall share. Rashba's pattern makes up 14% of the spins' squared length, with the same weights.", "The remaining notes are on the crystal's structure and ground state.", "The crystal's relaxation moved far from the starting structure."]}, "run_times": {"this_property": ["r²SCAN single point, 2 runs (10 atoms): 6 s (24 k-points) and 9 s (120 k-points) on 4 vCPUs (AMD EPYC).", "r²SCAN single point with band energies, 4 runs (10 atoms, 24 k-points): from 7 s (bands at 16 k-points) to 12 s (bands at 49 k-points) on 4 vCPUs (AMD EPYC), summing to 35 s.", "r²SCAN+SOC single point with band energies (10 atoms, 24 k-points, with a search for the band edges over many further k-points): 79 s on 16 vCPUs (Intel Xeon).", "Together these used 24 vCPU-minutes."]}}